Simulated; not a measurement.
{"formula": "NbGe2", "space_group": "P6_222", "property": "pair of antisites", "of": {"defect": "Ge and Nb on each other's sites", "charge": 0}, "method": {"name": "r²SCAN supercell, relaxed in a fixed cell", "program": "dft", "known_error": "It wasn't checked against measurement; in seven tests a larger cell changed it by up to 0.34 eV, and may change it by more where the two atoms aren't neighbours or leave their sites."}, "notes": ["Two nearby atoms of unlike elements, from among Ge and Nb, were exchanged in a supercell of 72 atoms that repeats every 10.0 Å, and all atoms were relaxed in the fixed cell."], "values": {"energy_to_exchange_two_nearby_atoms_eV": 4.05}, "structure": {"cell": {"a": 4.981, "c": 6.773}, "sites": [["Nb", "3c", 0.5, 0, 0], ["Ge", "6i", 0.1633, 0.3266, 0]], "relaxed_in": "r²SCAN", "starting_structure": "a calculated one from the Materials Project"}, "ground_state": {"method": "r²SCAN", "program": "dft", "energy_above_hull_meV_per_atom": 0, "magnetic_order": "none"}, "notes_on_the_results": {"notes": ["The cheapest pair is Ge–Nb (2.68 Å), whose exchange takes 4.05 eV.", "The mean distance to the atoms that were nearest to each site goes from 2.79 to 2.88 Å with Nb on Ge's site and from 2.80 to 2.86 Å with Ge on Nb's site. The only distance that shortens by 0.4 Å or more, to under 3.6 Å, is Ge–Nb, from 3.36 to 2.77 Å.", "A learned potential (PET-OMat) gave DFT its first guesses, and found no other low minimum by pushing the atoms around this pair, leaving aside any in which it goes back. Also relaxed: Ge–Nb (2.91 Å), 0.07 eV higher; Ge–Nb (2.86 Å), 0.11 eV higher."]}, "run_times": {"this_property": ["The learned potential PET-OMat, relaxations of a supercell with an antisite pair (72 atoms, 3 defect positions): 41 s on 16 vCPUs (AMD EPYC).", "r²SCAN relaxation in a fixed cell, 4 runs (72 atoms, 18 k-points): from 7.2 min (5 steps) to 14 min (7 steps) on 16 vCPUs, summing to 39 min.", "r²SCAN single point, 7 runs (72 atoms): from 6.0 min (18 k-points, spin-polarised) to 52 min (180 k-points) on 16 vCPUs, summing to 1.9 h.", "r²SCAN single point, 2 runs (9 atoms): 6 s (144 k-points) and 22 s (1,440 k-points) on 4 vCPUs (AMD EPYC).", "r²SCAN single point, 2 runs (72 atoms, 180 k-points): 18 min each on 32 vCPUs (AMD EPYC).", "Together these used 60 vCPU-hours.", "Its runs, timed or not, include those on the perfect crystal."]}}